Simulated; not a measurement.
{"formula": "La2Ir2Cu", "space_group": "C2/c", "property": "electric field gradients and quadrupole couplings", "method": {"name": "r²SCAN", "program": "dft", "known_error": "These runs use's own PAW data, which differ from the ground state's."}, "notes": ["The gradients are for atoms at rest. Vzz is the tensor's principal value of largest size. A coupling is the size of eQVzz/h, for the isotope's tabulated quadrupole moment Q (Stone, IAEA, INDC(NDS)-0833, 2021).", "Spin–orbit coupling is left out, which can move the gradients at and beside Ir. In our tests it moved some heavy elements' by next to nothing, and Bi's in Bi₂Se₃ by over half."], "caution": "Some of these results are doubtful; see the notes after them.", "values": {"sites": {"La": {"Vzz_1e21_V_per_m2": 12.2, "asymmetry": 0.7, "isotope": "139La", "quadrupole_coupling_size_MHz": 60.8, "highest_NQR_line_MHz": 12.4}, "Ir": {"Vzz_1e21_V_per_m2": -38.2, "asymmetry": 0.82, "Vzz_axis": "towards a neighbouring Ir", "isotope": "191Ir", "quadrupole_coupling_size_MHz": 754, "highest_NQR_line_MHz": 417}, "Cu": {"Vzz_1e21_V_per_m2": -4.84, "asymmetry": 0.32, "isotope": "63Cu", "quadrupole_coupling_size_MHz": 25.8, "highest_NQR_line_MHz": 13.1}}}, "structure": {"cell": {"a": 9.822, "b": 5.578, "c": 8.224, "beta": 107.08}, "sites": [["La", "8f", 0.1475, 0.1486, 0.1499], ["Ir", "8f", 0.1318, 0.3555, 0.5196], ["Cu", "4e", 0, 0.6306, 0.25]], "relaxed_in": "r²SCAN", "starting_structure": "a calculated one from the Alexandria database"}, "ground_state": {"method": "r²SCAN", "program": "dft", "energy_above_hull_meV_per_atom": 46, "magnetic_order": "none"}, "notes_on_the_results": {"notes": ["By Löwdin's projections in the DFT code, Ir's d orbitals hold 8.12 electrons, and dxy + dx²−y² − (dxz + dyz)/2 − dz² is +0.14, with z along the axis of Vzz. These counts move charge from anions to cations, so they compare only between sites with like neighbours, and to about 0.03 electron. A positive imbalance makes Vzz more positive, but uneven p orbitals, which aren't counted, often outweigh it.", "The gradient at Ir is less sure than the known error says.", "At La and Cu, a coarser mesh of k-points may change the gradient by up to a quarter, or by 0.04 × 10²¹ V/m² where it is small.", "Where the asymmetry is near 1, Vzz's sign and axis say little.", "The remaining notes are on the crystal's structure and ground state.", "Another structure of this formula, one from Alexandria in space group Immm, lies 15 meV per atom below the crystal."]}, "run_times": {"this_property": ["r²SCAN single point with electric field gradients (10 atoms, 1,920 k-points): 2.4 min on 16 vCPUs (Intel Xeon).", "r²SCAN single point with electric field gradients on a coarser k-mesh as a check (10 atoms, 1,008 k-points): 61 s on 16 vCPUs (Intel Xeon).", "r²SCAN single point (10 atoms, 400 k-points): 23 s on 16 vCPUs (Intel Xeon).", "Together these used 61 vCPU-minutes."]}}